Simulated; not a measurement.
{"formula": "C10H6Br2Cl2CuI2N2", "space_group": "C2/c", "property": "electric field gradients and quadrupole couplings", "method": {"name": "r²SCAN+rVV10", "program": "dft", "known_error": "In our tests on 74 crystals, none a known magnet or with a U, 83 quadrupole couplings lay typically 10% from the measured ones, but small ones can be far off, and in four salts with nearly degenerate d orbitals Fe's Mössbauer splittings were mostly 1.6 to 3 times too large."}, "notes": ["The gradients are for atoms at rest. Vzz is the tensor's principal value of largest size. A coupling is the size of eQVzz/h, for the isotope's tabulated quadrupole moment Q (Stone, IAEA, INDC(NDS)-0833, 2021). A site's number counts its element's sites in the structure's order.", "Spin–orbit coupling is left out, which can move the gradients at and beside I. In our tests it moved some heavy elements' by next to nothing, and Bi's in Bi₂Se₃ by over half.", "The gradients are those of the magnetic state, whose order, uneven filling of the orbitals or slight distortion can give a site a gradient or an asymmetry that the structure's symmetry forbids. Where it makes a site's atoms differ, the largest is given. An NQR line leaves out the hyperfine field of that order, which would split it.", "Our tests had no ²H, and no ¹⁴N in a molecule. Where water or a CH₃, NH₃ or NH₄ group turns, a measured coupling is an average, and can be far smaller.", "The remaining notes are on the crystal's structure and ground state.", "Without a U, the gap in r²SCAN+rVV10 of a compound with moments on an open d shell can be several times too narrow.", "r²SCAN+rVV10 can choose the wrong magnetic order, or give one to a crystal that really has none."], "caution": "Some of these results are doubtful; see the notes after them.", "values": {"sites": {"Cu": {"Vzz_1e21_V_per_m2": -9.7, "asymmetry": 0.56, "Vzz_axis": "along b", "isotope": "63Cu", "quadrupole_coupling_size_MHz": 51.6, "highest_NQR_line_MHz": 27.1}, "C1": {"Vzz_1e21_V_per_m2": 4.04, "asymmetry": 0.22}, "C2": {"Vzz_1e21_V_per_m2": -2.36, "asymmetry": 0.34}, "C3": {"Vzz_1e21_V_per_m2": 2.68, "asymmetry": 0.38}, "C4": {"Vzz_1e21_V_per_m2": -2.63, "asymmetry": 0.05}, "C5": {"Vzz_1e21_V_per_m2": -3.03, "asymmetry": 0.81}, "N": {"Vzz_1e21_V_per_m2": -4.9, "asymmetry": 0.28, "isotope": "14N", "quadrupole_coupling_size_MHz": 2.42, "highest_NQR_line_MHz": 1.99}, "H1": {"Vzz_1e21_V_per_m2": 2.77, "asymmetry": 0.06, "isotope": "2H", "quadrupole_coupling_size_MHz": 0.192, "highest_NQR_line_MHz": 0.146}, "H2": {"Vzz_1e21_V_per_m2": 2.84, "asymmetry": 0.06, "isotope": "2H", "quadrupole_coupling_size_MHz": 0.196, "highest_NQR_line_MHz": 0.15}, "H3": {"Vzz_1e21_V_per_m2": 2.77, "asymmetry": 0.09, "isotope": "2H", "quadrupole_coupling_size_MHz": 0.191, "highest_NQR_line_MHz": 0.148}, "I": {"Vzz_1e21_V_per_m2": 116, "asymmetry": 0.08, "isotope": "127I", "quadrupole_coupling_size_MHz": 1935, "highest_NQR_line_MHz": 580}, "Br": {"Vzz_1e21_V_per_m2": 76.7, "asymmetry": 0.09, "isotope": "79Br", "quadrupole_coupling_size_MHz": 573, "highest_NQR_line_MHz": 287}, "Cl": {"Vzz_1e21_V_per_m2": 12.5, "asymmetry": 0.34, "isotope": "35Cl", "quadrupole_coupling_size_MHz": 24.6, "highest_NQR_line_MHz": 12.6}}}, "structure": {"cell": {"a": 8.304, "b": 13.065, "c": 14.657, "beta": 90.04}, "sites": [["Cu", "4e", 0, 0.2153, 0.25], ["C", "8f", -0.0005, 0.2598, 0.5728], ["C", "8f", 0.0572, 0.3212, 0.4234], ["C", "8f", 0.0633, 0.3351, 0.517], ["C", "8f", 0.0701, 0.1745, 0.9678], ["C", "8f", 0.0773, 0.1679, 0.0619], ["N", "8f", 0.0125, 0.2403, 0.1159], ["H", "8f", 0.0055, 0.2682, 0.6461], ["H", "8f", 0.1188, 0.4028, 0.5455], ["H", "8f", 0.1349, 0.1048, 0.0968], ["I", "8f", 0.1531, 0.0539, 0.8868], ["Br", "8f", 0.1482, 0.421, 0.3466], ["Cl", "8f", 0.2507, 0.1491, 0.2599]], "relaxed_in": "r²SCAN+rVV10", "starting_structure": "a measured one from the Crystallography Open Database"}, "ground_state": {"method": "r²SCAN+rVV10", "program": "dft", "energy_above_hull_meV_per_atom": 307, "magnetic_order": "ferromagnetic", "kind_of_order_is_decided_in_this_method": false}, "notes_on_the_results": {"notes": ["By Löwdin's projections, Cu's d orbitals hold 9.38 electrons, and dxy + dx²−y² − (dxz + dyz)/2 − dz² is −0.52, with z along the axis of Vzz. These counts move charge from anions to cations, so they compare only between sites with like neighbours, and to about 0.03 electron. A positive imbalance makes Vzz more positive, but uneven p orbitals, which aren't counted, often outweigh it.", "Where the asymmetry is near 1, Vzz's sign and axis say little.", "The remaining notes are on the crystal's structure and ground state.", "The magnetic order is undecided, since the lowest states are too close to rank with confidence. The spins lie 7.7 Å or more apart and hardly couple, so they would be paramagnetic at all but the lowest temperatures.", "The gap depends on the order: in r²SCAN+rVV10 and on the same k-points, another state, with opposed spins and no net moment, has a gap that is 0.08 eV wider."]}, "run_times": {"this_property": ["r²SCAN+rVV10 single point with electric field gradients (50 atoms, 80 k-points, spin-polarised): 2.2 min on 16 vCPUs (Intel Xeon).", "r²SCAN+rVV10 single point (50 atoms, 80 k-points, spin-polarised): 3.1 min on 16 vCPUs (Intel Xeon).", "Together these used 85 vCPU-minutes."]}}